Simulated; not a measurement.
{"formula": "CaAu3AlSn", "space_group": "C2/c", "property": "Mössbauer parameters", "of": {"nucleus": "197Au"}, "method": {"name": "r²SCAN", "program": "dft", "known_error": "Those of linear gold(I) were 11 to 38% too small, and those of square-planar gold(III) up to 1.9 mm/s off, most of all where the measured one is near zero."}, "notes": ["Spin–orbit coupling is left out, which can move the gradients at and beside Au and Sn. In our tests it moved some heavy elements' by next to nothing, and Bi's in Bi₂Se₃ by over half.", "The line was fitted to shifts from −1.47 to +2.45 mm/s, so one outside that range may be further off."], "structure": {"cell": {"a": 6.49, "b": 14.207, "c": 5.967, "beta": 108.5}, "sites": [["Ca", "4e", 0, 0.2296, 0.25], ["Au", "4e", 0, 0.8047, 0.25], ["Au", "8f", 0.2137, 0.4257, 0.4223], ["Al", "4e", 0, 0.9864, 0.25], ["Sn", "4e", 0, 0.6119, 0.25]], "relaxed_in": "r²SCAN", "starting_structure": "a calculated one from the Alexandria database"}, "values": {"sites": {"Au1": {"isomer_shift_mm_per_s": null, "quadrupole_splitting_mm_per_s": 2.96, "Vzz_1e21_V_per_m2": 26.9, "asymmetry": 0.48, "Vzz_axis": "at 90° to its shortest bond (to Al)"}, "Au2": {"isomer_shift_mm_per_s": null, "quadrupole_splitting_mm_per_s": -1.74, "Vzz_1e21_V_per_m2": -15.5, "asymmetry": 0.62, "Vzz_axis": "at 37° to its shortest bond (to Al)"}}}, "ground_state": {"method": "r²SCAN", "program": "dft", "energy_above_hull_meV_per_atom": 112, "magnetic_order": "none"}, "notes_on_the_results": {"notes": ["The parameters are for atoms at rest. Velocities are for the γ ray of 77.3 keV. The splitting has the sign of eQVzz, for the ground level's tabulated quadrupole moment Q of +547 mb (Stone, IAEA, INDC(NDS)-0833, 2021). A site's number counts its element's sites in the structure's order.", "At Au1 the isomer shift comes out as +4.96 mm/s.", "At Au2 the isomer shift comes out as +4.90 mm/s.", "By Löwdin's projections in the DFT code, Au1's d orbitals hold 9.70 electrons, and dxy + dx²−y² − (dxz + dyz)/2 − dz² is −0.05, with z along the axis of Vzz; Au2's d orbitals hold 9.63 electrons, and dxy + dx²−y² − (dxz + dyz)/2 − dz² is +0.04, with z along the axis of Vzz. These counts move charge from anions to cations, so they compare only between sites with like neighbours, and to about 0.03 electron. A positive imbalance makes Vzz more positive, but uneven p orbitals, which aren't counted, often outweigh it.", "The isomer shift is against a source in Pt, from the density at the nucleus by a straight line that is fitted to the measured shifts of 12 sites. It misses those by nearly a fifth of their range, so the shift isn't given as a value."]}, "run_times": {"this_property": ["r²SCAN single point with electric field gradients (12 atoms, 864 k-points): 43 s on 16 vCPUs (Intel Xeon).", "r²SCAN single point with electric field gradients on a coarser k-mesh as a check (12 atoms, 336 k-points): 1.9 min on 4 vCPUs (Intel Xeon).", "r²SCAN single point (12 atoms, 336 k-points): 25 s on 16 vCPUs (Intel Xeon).", "Together these used 26 vCPU-minutes."]}}